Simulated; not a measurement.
{"formula": "V6Ge2P", "space_group": "P-62m", "property": "relaxed structure and formation energy", "method": {"name": "r²SCAN", "program": "dft", "known_error": "On magnetic metals in our tests, it missed measured formation enthalpies by 0.08 eV per atom and volumes by 2% on average. Its competing phases and elements may have used any of our builds. Put on one zero, their energies agreed within 0.13 meV per atom in nine of ten, but about one magnetic run in fifty ended in another state."}, "notes": ["A learned potential took the relaxation's first steps, and DFT finished it. No distortion of lower symmetry was looked for, except any that an order of spins or orbitals brings, so the crystal may be unstable against one.", "The hull is built from a list of measured and predicted phases of these elements, in the same method. Most of those were relaxed by a learned potential and then loosely by DFT, which in a few left the potential's cell as it was.", "In our tests the cohesive energies of 22 transition metals missed by 0.4 eV per atom on average, and a compound carries its elements' errors in proportion.", "The states at the Fermi level are averaged over about 0.1 eV.", "A label such as V1 counts that element's sites, in the structure's order.", "The formation energy is relative to bcc V, diamond Ge and black P (measured enthalpies usually start from red P or else from white P, which lies higher).", "Our list of phases has no other structure of this formula, so none was compared.", "r²SCAN can give a metal moments that are too large, or that the real one lacks, and can choose the wrong order."], "structure": {"cell": {"a": 6.698, "c": 3.166}, "sites": [["V", "3f", 0.2545, 0, 0], ["V", "3g", 0.6201, 0, 0.5], ["Ge", "2c", "1/3", "2/3", 0], ["P", "1b", 0, 0, 0.5]], "relaxed_in": "r²SCAN", "before_relaxation": {"source": "a guess, made by putting other elements into another crystal's structure, and relaxing or resizing it with learned potentials", "space_group": "P-62m", "cell": {"a": 6.664, "c": 3.129}, "sites": [["V", "3f", 0.2544, 0, 0], ["V", "3g", 0.6226, 0, 0.5], ["Ge", "2c", "1/3", "2/3", 0], ["P", "1b", 0, 0, 0.5]]}}, "values": {"formation_energy_eV_per_atom": -0.547, "energy_above_hull_meV_per_atom": 18, "cohesive_energy_eV_per_atom": 4.9, "band_gap_eV": 0.0, "states_at_fermi_level_per_eV_per_atom": 0.71, "unenhanced_sommerfeld_coefficient_mJ_per_K2_per_mol_of_atoms": 1.68, "density_g_per_cm3": 6.51, "volume_Å3_per_atom": 13.67, "magnetic_order": "ferrimagnetic", "kind_of_order_is_decided_in_this_method": true, "net_moment_μB_per_formula_unit": 1.33, "dimensions_of_bonding": 3, "is_polar": false, "nearest_neighbours_Å": {"V–P": 2.33, "V–Ge": 2.54}, "neighbours": {"V1": "2 P at 2.33 Å, 2 Ge at 2.54 Å and 10 V at 2.75 to 3.17 Å", "V2": "1 P at 2.54 Å, 4 Ge at 2.63 Å and 8 V (4 at 2.75, 2 at 2.92 and 2 at 3.17 Å)", "Ge": "9 V (3 at 2.54 and 6 at 2.63 Å)", "P": "9 V (6 at 2.33 and 3 at 2.54 Å) [PV₉ tricapped trigonal prism]"}, "shortest_distances_of_other_pairs_Å": {"Ge–Ge": 3.17}, "lowest_mixture_of_other_formulas": [{"formula": "V5Ge3", "space_group": "I4/mcm", "share_of_atoms": 0.593, "formation_energy_eV_per_atom": -0.422, "structure_is_from": "the Materials Project"}, {"formula": "V3P", "space_group": "P4_2/n", "share_of_atoms": 0.296, "formation_energy_eV_per_atom": -0.735, "structure_is_from": "the Materials Project"}, {"formula": "V2P", "space_group": "Pnma", "share_of_atoms": 0.111, "formation_energy_eV_per_atom": -0.871, "structure_is_from": "the Materials Project"}], "energy_above_that_mixture_meV_per_atom": 18}, "notes_on_the_results": {"notes": ["The relaxed crystal is itself among the listed phases, one built by analogy with a form of Ti₆Ge₂P."]}, "run_times": {"relaxation_and_ground_state": ["The learned potential PET-OMat, first guess at the structure, which DFT may not use (9 atoms): 10 s on 4 vCPUs (AMD EPYC).", "r²SCAN single point, 2 runs (9 atoms, spin-polarised): 60 s (128 k-points) and 1.7 min (297 k-points, light settings) on 4 vCPUs (AMD EPYC).", "r²SCAN single point (9 atoms, 297 k-points, spin-polarised, light settings): 42 s on 16 vCPUs (AMD EPYC).", "r²SCAN relaxation, 2 runs (spin-polarised): 21 s (9 atoms, 432 k-points, 6 steps) and 35 s (18 atoms, 144 k-points, 7 steps) on 16 vCPUs (AMD EPYC).", "r²SCAN single point, 12 runs (9 atoms): from 7 s (297 k-points, light settings) to 40 s (1,024 k-points, spin-polarised) on 4 vCPUs (AMD EPYC), summing to 4.4 min.", "r²SCAN single point, 7 runs (spin-polarised): from 13 s (9 atoms, 297 k-points, light settings) to 46 s (18 atoms, 512 k-points) on 16 vCPUs (AMD EPYC), summing to 2.9 min.", "r²SCAN single point with band energies (9 atoms, 1,024 k-points, bands at 172 k-points, spin-polarised): 24 s on 16 vCPUs (AMD EPYC).", "Together these used 1.8 vCPU-hours."]}}